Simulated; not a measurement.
{"formula": "YAl", "space_group": "Cmcm", "property": "surface energy and work function", "of": {"face": "(0 0 1)", "termination": "YAl, with YAl at 2.10 Å beneath it as cut"}, "method": {"name": "r²SCAN on a slab", "program": "dft", "known_error": "In our r²SCAN tests on four faces of Fe and Ni, work functions were 0.25 to 1.0 eV too low, and Fe's mean surface energy matched measurement; other magnets' are untested."}, "notes": ["The slab was started in the crystal's magnetic order, and no other was tried at the face.", "The surface stress is rough: in our test on one face of a metal, it went from 0.8 to 1.9 N/m with the mesh and the thickness.", "The slab is bare and stoichiometric. A learned potential (PET-OMat) chose its cut and starting positions, from which r²SCAN relaxed it. A reconstruction may have been missed, and no other thickness was tried."], "caution": "The crystal's structure or ground state is in some doubt; see the notes after the results.", "structure": {"cell": {"a": 4.372, "b": 11.16, "c": 4.193}, "sites": [["Y", "4c", 0, 0.1407, 0.25], ["Al", "4c", 0, 0.4286, 0.25]], "relaxed_in": "r²SCAN", "starting_structure": "a calculated one from the Materials Project", "slab": {"atoms": 12, "thickness_A": 12.6, "surface_cell": {"a": 4.37, "b": 5.99, "gamma": 111.4}}}, "values": {"surface_energy_J_per_m2": 1.34, "work_function_eV": 3.48, "tensile_surface_stress_averaged_over_directions_N_per_m": 0.9, "outer_atoms_move_out_from_slab_middle_A": {"Y": -0.12, "Al": -0.06}}, "ground_state": {"method": "r²SCAN", "program": "dft", "energy_above_hull_meV_per_atom": 9, "magnetic_order": "ferromagnetic"}, "notes_on_the_results": {"notes": ["The cut breaks 16.4 Y–Al (3.13 Å), 12.3 Y–Y (3.77 to 3.89 Å) and 4.1 Al–Al (2.63 Å) bonds per nm², for the two new faces together.", "The remaining notes are on the crystal's structure and ground state.", "The crystal lies 9 meV per atom above another structure of this formula, one built by analogy with a form of TbAl, in space group Pbcm.", "DFT often gives a metal weak moments that the real one lacks, so this one's may not be real."]}, "run_times": {"this_property": ["The learned potential PET-OMat, first guess at the structure, which DFT may not use (4 atoms): 10 s on 4 vCPUs (Intel Xeon).", "The learned potential PET-OMat, screening and relaxations of candidate slabs, 3 runs (at most 96 atoms): from 17 s (1 face) to 87 s (12 faces) on 16 vCPUs, summing to 2.3 min.", "r²SCAN relaxation in a fixed cell, 3 runs (12 atoms, spin-polarised, cell with vacuum, 4 steps): from 19 s to 31 s (both of those: 81 k-points) on 16 vCPUs (AMD EPYC), summing to 70 s.", "r²SCAN single point, 6 runs (spin-polarised): from 21 s (4 atoms, 2,028 k-points) to 45 s (12 atoms, 169 k-points, cell with vacuum) on 16 vCPUs (AMD EPYC), summing to 2.9 min.", "Together these used 1.7 vCPU-hours.", "These runs were for 3 cuts of its faces together."]}}